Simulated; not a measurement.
{"material": "amorphous Dy₀.₇Hf₀.₃O₁.₆₅ on monolayer MoS₂", "family": "amorphous insulators on monolayer channels", "design": {"channel": "MoS2", "host": "Dy", "guest": "Hf", "share": 0.3, "nitrogen": 0}, "what": "band alignment of amorphous Dy₀.₇Hf₀.₃O₁.₆₅ and monolayer MoS₂, as the mean of 16 stacks", "method": "A stack is periodic, with one perfect trigonal prismatic sheet of 12 formula units between the two faces of a film of the insulator. The film was melted and quenched alone by the learned potential PET-MAD, with every mass set to 25 u, and four hydrogens on each face, which extra anions balance (two H₂O in an oxide). Restraints kept it within 21 Å, the anions apart, and each hydrogen on an anion near its face. That potential, with D3's dispersion, laid the sheet on the film and set the stack's height. Then r²SCAN+rVV10 relaxed its atoms for up to about eight steps at Γ, and r²SCAN at one other k-point lined up the sheet and the film's middle by the potentials at their atoms. The insulator's edges are medians over 6 cells of the glass alone, which PET-MAD quenched and r²SCAN relaxed. They are from PBE0 with 1/ε∞ of exact exchange, in one snapshot of PET-MAD's zero-point and 300 K vibrations. The sheet is cut from the 2H crystal, as r²SCAN+rVV10 relaxes that. Its edges are the free sheet's in HSE06, each moved as spin–orbit coupling moves r²SCAN's. The code is our DFT code, but for the crystal, the spin–orbit shifts and the glass's ε∞, which are VASP's. The optical permittivity is from r²SCAN in VASP.", "check_against_measurements": {"summary": "This method failed its check, against 20 barriers for holes by photoemission on MoS₂ and WS₂ of one or more layers. A change of insulator was 1.31 eV off (root mean square), where 0.5 was allowed and predicting no change gives 1.28. The values were 1.0 eV off, and the worst, one each of TiO₂ and ZnO, 2.5 eV. Three changes of channel on silica were 0.95 eV off, against 0.57. Six conduction edges by internal photoemission were from 0.4 eV too low to 1.4 eV too high. These figures are from before hydrogen was tethered to the anions in the melt. The channel's gap, which the barrier for electrons subtracts, is unchecked, as are the density, the permittivity and the bonds.", "properties": {}}, "known_limit": "Where our DFT code holds a lanthanide's 4f shell in the core, it uses pslibrary's PAW files with an added f projector. That projector was set by agreement with VASP, so a repeat in VASP isn't wholly independent.", "caveats": ["The barriers rest on the dipoles of the film's faces, which the potential and the assumed amount of hydrogen set, and the standard errors leave that out. The potential feels no long-range field, and nothing keeps a film unpolarised. So a stack's barriers are for the film's middle, between faces whose own can differ by 2 eV. An insulator that is grown on a sheet may meet it quite differently, and its screening of the sheet's gap isn't included.", "A stack has a gap if r²SCAN gives it over 0.3 eV at its one k-point. The others are averaged in, and the mean is unsound if they are the majority.", "The learned potential treated Dy as Y. DFT has Dy with its 4f shell in the core, so the edges leave out any 4f levels.", "By our own rule, a cell is partly crystallised if its cations' strongest Bragg peak is over half a perfect crystal's. Glassy ones have 0.15 to 0.4 of it, and some lie between.", "The hybrid's gaps of these glasses can miss those of real films by about 2 eV either way. Silica's is 9.9 eV against a measured 8.9 (Afanas'ev and Stesmans, 2000).", "The quick quench leaves defects in some films, such as molecules of water, or silicon with under four anions."], "percent_of_stacks_with_a_gap": 100.0, "channel_gap_ev": 2.088, "values": {"electron_barrier_ev": 3.273, "hole_barrier_ev": 0.509, "insulator_gap_ev": 5.87, "density_g_cm3": 8.387, "optical_permittivity": 3.843}, "standard_errors_of_sampling": {"electron_barrier_ev": 0.096, "hole_barrier_ev": 0.072, "insulator_gap_ev": 0.077, "density_g_cm3": 0.081, "optical_permittivity": 0.036}, "standard_deviation_between_stacks_ev": 0.241, "with_the_glass_edges_from": {"r2scan": {"electron_barrier_ev": 2.692, "hole_barrier_ev": -0.519}, "hse06": {"electron_barrier_ev": 3.03, "hole_barrier_ev": 0.14}, "dielectric_dependent_pbe0_at_rest": {"electron_barrier_ev": 3.406, "hole_barrier_ev": 0.58}}, "partly_crystallised_but_counted_with_the_rest": {"stacks": "6 of 16", "cells_of_the_glass": "2 of 6"}, "estimate_for_four_sheets": {"how": "No such stack was calculated. Four free sheets' edges are placed by the potentials at their outermost sheet's atoms, in the monolayer's line-up. They are from a 6×6 k-mesh, which can widen the gap by about 0.1 eV.", "electron_barrier_ev": 3.281, "hole_barrier_ev": 1.049, "channel_gap_ev": 1.541}, "definitions": "The barrier for holes is the channel's valence edge less the insulator's, and that for electrons is the insulator's conduction edge less the channel's. By our own rule, the glass's valence edge passes over one filled level for every 20 anions, which in oxides usually puts it 0.2 to 0.7 eV under the highest, and with nitrogen can put it further. Its conduction edge passes over up to as many empty levels that are spread over fewer than ten atoms.", "run_times": ["r²SCAN and HSE06 on the channel in our DFT code, 2 runs (3 to 12 atoms): 8 to 30 s each on 16 vCPUs (AMD EPYC, Intel Xeon).", "melt, quench and vibrations of the glass with PET-MAD, 6 runs (98 atoms): 1,525 to 2,389 s each on 4 vCPUs (AMD EPYC).", "r²SCAN relaxation of the glass in our DFT code, 6 runs (98 atoms): 122 to 829 s each on 16 vCPUs (AMD EPYC).", "levels of the glass in our DFT code, once with HSE06 and twice with dielectric-dependent PBE0, 6 runs (98 atoms): 315 to 816 s each on 16 vCPUs (AMD EPYC, Intel Xeon).", "melt and quench of the film with PET-MAD, 16 runs (118 atoms): 1,806 to 2,232 s each on 4 vCPUs (AMD EPYC).", "relaxation of the sheet on the film with PET-MAD and D3, 16 runs (154 atoms): 450 to 944 s each on 4 vCPUs (AMD EPYC).", "r²SCAN+rVV10 relaxation of the stack in our DFT code, 16 runs (154 atoms): 80 to 267 s each on 16 vCPUs (AMD EPYC, Intel Xeon)."]}